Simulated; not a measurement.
{"material": "ScRh₃ on c-BN(001)", "family": "contacts to nitride semiconductors", "design": {"semiconductor": "c-BN", "face": "(001)", "contact": "ScRh3"}, "name": "ScRh₃ on c-BN(001)", "semiconductor": "c-BN", "semiconductor_face": "(001)", "contact": "ScRh3", "contact_structure": "relaxed from COD 2310176", "contact_space_group": "Pm-3m", "spin": "none, so any magnetic order is left out", "terminating_element": null, "segregated_element": null, "method": "Periodic cells of alternating semiconductor and contact, each with two interfaces and its own orientation of the contact, which takes the strain. The learned potential PET-MAD chose each cell's endings and arrangement. Our DFT code then relaxed all but the semiconductor's middle in r²SCAN (PAW, 480 eV). A barrier joins r²SCAN's Fermi level to the bulk's HSE06 band edges through the electrostatic potential in that middle, with spin–orbit coupling in the valence edge. It and the interface energy are means of the cell's two interfaces. The interface energy is against the bulk semiconductor and the strained contact, whose strain energy is the learned potential's, at the chemical potentials given, which are in the middle of any range that is left free, and against the pure element for any added atoms. That with no reservoir has each cell at the potentials that favour it least, of those that the two crystals allow. A relaxation has settled once its forces are under 0.12 eV/Å and the next step promises under 0.03 eV, or once they are under 0.35 eV/Å and two steps have gained under 0.03 eV.", "check_against_measurements": {"summary": "This method failed its comparison with measurements on such contacts. Against published electron barriers of 13 contacts on GaN and AlN, it was 1.16 eV off (root mean square), though studies of n-type and p-type layers differ by more than that among themselves. Within one study, the difference between two contacts was 1.00 eV off, which is worse than the 0.42 eV of predicting none. AlGaN₂, BN, most compounds and interface energies are unchecked. That comparison came before the search was made to favour stoichiometric faces, and a rerun of most of its cases was still worse than predicting none. The calculated gaps of GaN and AlN are 3.15 and 5.61 eV, against a measured 3.43 (Liu et al., MRS Proceedings) and 6.02 (Physical Review B 82, 075208, 2010). So these values are this method's, and aren't known to be a real contact's.", "properties": {}}, "notes": ["with one cell, the barrier is that of the arrangement found, and another search could give a different one", "every interface is clean and at 0 K; the search lets the outer 3 to 4 Å of each crystal mix, which for a reactive metal can take up most or all of the contact, as that may be only 11 Å thick", "the search is short and can miss the lowest arrangement, and the barriers have no image lowering or band bending", "the k-mesh is shifted to leave out the zone's centre, so states at a band's very edge aren't sampled; a negative barrier means that the Fermi level lies in the band, and its size is rough", "VASP supplied the band edges' small steps from the k-mesh to the true extrema, and the spin–orbit shift", "in choosing the cells, any more or less N than a stoichiometric face has was priced at whichever end of the semiconductor's range of chemical potentials favours it least"], "electron_barrier_eV": 3.35, "hole_barrier_eV": 2.43, "hse06_band_gap_eV": 5.78, "interface_energy_J_per_m2": 3.49, "interface_energy_with_no_reservoir_J_per_m2": 3.92, "values_are": "means over the cells", "cells_without_a_result": 0, "barrier_standard_error_eV": 0.67, "barrier_standard_error_is": "from the difference between a cell's two interfaces", "chemical_potentials_against_the_elements_eV": {"B": -1.32, "N": -1.32, "Sc": -1.31, "Rh": -0.44}, "cells": [{"contact_face": "(100)", "contact_strains_percent": [3.7, 3.7], "area_angstrom2": 32.6, "formula": "B48N48Rh20Sc8", "electron_barrier_eV": 3.35, "hole_barrier_eV": 2.43, "interface_energy_J_per_m2": 3.49, "rough_electron_barriers_at_the_semiconductors_upper_and_lower_faces_from_the_field_in_its_middle_eV": [2.68, 4.03], "k_mesh": [6, 6, 1], "largest_force_eV_per_angstrom": 0.328, "relaxation_settled": true, "thickest_mixed_layer_angstrom": 0.0, "contact_atoms": 28, "contact_atoms_over_3.6_angstrom_from_the_semiconductors": 14, "structure_from_the_learned_potential": {"lattice_angstrom": [[2.555, 5.11, 0.0], [-5.11, 2.555, 0.0], [0.14, -2.891, 31.258]], "species": ["Rh", "Rh", "Rh", "Rh", "Rh", "Rh", "Sc", "Sc", "B", "B", "B", "N", "N", "N", "N", "N", "B", "B", "B", "B", "B", "N", "N", "N", "N", "N", "B", "B", "B", "B", "B", "N", "N", "N", "N", "N", "B", "B", "B", "B", "B", "N", "N", "N", "N", "N", "B", "B", "B", "B", "B", "N", "N", "N", "N", "N", "B", "B", "B", "B", "B", "N", "N", "N", "N", "N", "B", "B", "B", "B", "B", "N", "N", "N", "N", "N", "B", "B", "B", "B", "B", "N", "N", "N", "N", "N", "B", "B", "B", "B", "B", "N", "N", "N", "N", "N", "B", "B", "B", "B", "B", "N", "N", "N", "Rh", "Sc", "Rh", "Sc", "Rh", "Rh", "Rh", "Rh", "Sc", "Sc", "Rh", "Rh", "Rh", "Rh", "Rh", "Rh", "Sc", "Sc", "Rh", "Rh"], "cartesian_positions_angstrom": [[0.517, 1.857, -10.488], [-1.975, 3.122, -10.456], [-0.82, 5.576, -10.446], [1.743, 4.283, -10.437], [-3.936, 2.526, -8.859], [-0.149, 3.537, -8.631], [-1.575, 1.008, -8.584], [-2.54, 5.099, -8.158], [-4.889, 2.513, -7.084], [-2.777, 2.589, -7.074], [0.004, 2.516, -7.003], [-2.537, 1.33, -6.34], [-0.031, 1.244, -6.317], [-2.557, 6.423, -6.307], [-2.57, 3.822, -6.3], [-0.002, 3.749, -6.297], [-1.269, 6.364, -5.446], [1.289, 3.848, -5.438], [-1.287, 3.84, -5.438], [-1.333, 1.274, -5.399], [-3.787, 3.839, -5.359], [-1.275, 5.107, -4.526], [1.259, 5.11, -4.51], [-3.826, 5.117, -4.503], [-3.832, 2.55, -4.495], [-1.276, 2.554, -4.498], [-0.005, 5.108, -3.61], [-2.552, 2.555, -3.601], [-2.55, 5.111, -3.608], [-0.003, 0.003, -3.608], [-0.0, 2.554, -3.606], [0.0, 6.387, -2.71], [-2.555, 3.832, -2.71], [-2.555, 6.387, -2.71], [0.0, 1.278, -2.71], [0.0, 3.832, -2.71], [1.278, 3.832, -1.807], [-1.278, 1.278, -1.807], [-1.278, 3.832, -1.807], [-1.278, 6.387, -1.807], [-3.832, 3.832, -1.807], [1.278, 5.11, -0.903], [-1.278, 2.555, -0.903], [-1.278, 5.11, -0.903], [-3.832, 2.555, -0.903], [-3.832, 5.11, -0.903], [-2.555, 5.11, 0.0], [0.0, 0.0, 0.0], [0.0, 2.555, 0.0], [0.0, 5.11, 0.0], [-2.555, 2.555, 0.0], [-2.555, 6.387, 0.903], [0.0, 1.278, 0.903], [0.0, 3.832, 0.903], [0.0, 6.387, 0.903], [-2.555, 3.832, 0.903], [-1.278, 3.832, 1.807], [-1.278, 6.387, 1.807], [-3.832, 3.832, 1.807], [1.278, 3.832, 1.807], [-1.278, 1.278, 1.807], [-1.278, 5.11, 2.71], [-3.832, 2.555, 2.71], [-3.832, 5.11, 2.71], [1.278, 5.11, 2.71], [-1.278, 2.555, 2.71], [0.001, 2.554, 3.6], [0.002, 5.109, 3.605], [-2.556, 2.556, 3.604], [-2.554, 5.109, 3.606], [0.002, 0.001, 3.601], [0.003, 6.389, 4.508], [0.006, 1.277, 4.504], [0.003, 3.827, 4.511], [-2.55, 3.832, 4.518], [-2.552, 6.39, 4.511], [-1.269, 3.83, 5.4], [-1.271, 6.391, 5.398], [-3.833, 3.835, 5.402], [-1.269, 1.28, 5.394], [1.279, 3.827, 5.4], [-1.265, 2.551, 6.306], [-3.826, 2.563, 6.308], [-1.269, 5.113, 6.307], [1.282, 5.104, 6.303], [1.27, 2.554, 6.321], [-2.536, 2.562, 7.176], [0.004, 5.102, 7.178], [-2.551, 5.123, 7.184], [-2.543, 7.662, 7.187], [-0.011, 2.544, 7.215], [-2.527, 3.823, 8.072], [-2.552, 6.41, 8.097], [-2.549, 1.288, 8.111], [-0.008, 3.816, 8.132], [-0.016, 1.285, 8.157], [-1.303, 0.998, 8.89], [-1.288, 4.013, 8.899], [-1.296, 6.48, 9.026], [1.302, 3.803, 9.048], [-3.768, 3.829, 9.071], [-3.631, 5.096, 9.866], [-3.735, 2.567, 9.898], [1.125, 5.162, 9.977], [-1.455, 4.971, 10.611], [-2.366, 2.104, 11.442], [0.078, 0.649, 11.465], [1.058, 3.541, 11.596], [-3.173, 3.992, 13.255], [-1.863, 6.507, 13.284], [-0.661, 2.736, 13.358], [0.608, 5.358, 13.396], [1.3, 3.364, 15.172], [-2.576, 2.135, 15.211], [0.022, 0.809, 15.155], [-1.286, 4.675, 15.164], [-1.919, 6.55, 17.058], [-0.62, 2.739, 17.027], [0.643, 5.278, 17.033], [-3.18, 4.032, 17.057], [1.27, 3.373, 18.944], [-2.546, 2.094, 18.88], [0.002, 0.829, 18.874], [-1.273, 4.653, 18.98]]}, "structure_relaxed_in_r2scan": {"lattice_angstrom": [[2.555, 5.11, 0.0], [-5.11, 2.555, 0.0], [0.12, -2.882, 31.161]], "species": ["Rh", "Rh", "Rh", "Rh", "Rh", "Rh", "Sc", "Sc", "B", "B", "B", "N", "N", "N", "N", "N", "B", "B", "B", "B", "B", "N", "N", "N", "N", "N", "B", "B", "B", "B", "B", "N", "N", "N", "N", "N", "B", "B", "B", "B", "B", "N", "N", "N", "N", "N", "B", "B", "B", "B", "B", "N", "N", "N", "N", "N", "B", "B", "B", "B", "B", "N", "N", "N", "N", "N", "B", "B", "B", "B", "B", "N", "N", "N", "N", "N", "B", "B", "B", "B", "B", "N", "N", "N", "N", "N", "B", "B", "B", "B", "B", "N", "N", "N", "N", "N", "B", "B", "B", "B", "B", "N", "N", "N", "Rh", "Sc", "Rh", "Sc", "Rh", "Rh", "Rh", "Rh", "Sc", "Sc", "Rh", "Rh", "Rh", "Rh", "Rh", "Rh", "Sc", "Sc", "Rh", "Rh"], "cartesian_positions_angstrom": [[0.587, 1.864, -10.447], [-1.951, 3.167, -10.412], [-0.836, 5.574, -10.424], [1.768, 4.237, -10.414], [-3.926, 2.508, -8.863], [-0.108, 3.6, -8.589], [-1.516, 1.077, -8.655], [-2.51, 5.079, -8.122], [-4.887, 2.5, -7.087], [-2.734, 2.59, -7.072], [-0.01, 2.517, -7.005], [-2.526, 1.333, -6.353], [-0.028, 1.23, -6.332], [-2.558, 6.427, -6.311], [-2.572, 3.819, -6.303], [-0.009, 3.738, -6.295], [-1.264, 6.354, -5.467], [1.285, 3.852, -5.445], [-1.299, 3.84, -5.437], [-1.326, 1.276, -5.415], [-3.787, 3.84, -5.382], [-1.277, 5.11, -4.528], [1.265, 5.119, -4.518], [-3.833, 5.112, -4.516], [-3.832, 2.553, -4.508], [-1.277, 2.55, -4.498], [-0.004, 5.106, -3.625], [-2.556, 2.553, -3.61], [-2.554, 5.114, -3.621], [-0.001, -0.001, -3.62], [-0.003, 2.557, -3.613], [0.0, 6.387, -2.71], [-2.555, 3.832, -2.71], [-2.555, 6.387, -2.71], [0.0, 1.278, -2.71], [0.0, 3.832, -2.71], [1.278, 3.832, -1.807], [-1.278, 1.278, -1.807], [-1.278, 3.832, -1.807], [-1.278, 6.387, -1.807], [-3.832, 3.832, -1.807], [1.278, 5.11, -0.903], [-1.278, 2.555, -0.903], [-1.278, 5.11, -0.903], [-3.832, 2.555, -0.903], [-3.832, 5.11, -0.903], [-2.555, 5.11, 0.0], [0.0, 0.0, 0.0], [0.0, 2.555, 0.0], [0.0, 5.11, 0.0], [-2.555, 2.555, 0.0], [-2.555, 6.387, 0.903], [0.0, 1.278, 0.903], [0.0, 3.832, 0.903], [0.0, 6.387, 0.903], [-2.555, 3.832, 0.903], [-1.278, 3.832, 1.807], [-1.278, 6.387, 1.807], [-3.832, 3.832, 1.807], [1.278, 3.832, 1.807], [-1.278, 1.278, 1.807], [-1.278, 5.11, 2.71], [-3.832, 2.555, 2.71], [-3.832, 5.11, 2.71], [1.278, 5.11, 2.71], [-1.278, 2.555, 2.71], [-0.001, 2.548, 3.608], [-0.001, 5.107, 3.607], [-2.557, 2.549, 3.608], [-2.556, 5.112, 3.607], [-0.0, -0.001, 3.603], [-0.009, 6.382, 4.522], [-0.005, 1.269, 4.516], [-0.002, 3.828, 4.517], [-2.564, 3.832, 4.51], [-2.567, 6.389, 4.513], [-1.286, 3.834, 5.403], [-1.293, 6.393, 5.412], [-3.839, 3.832, 5.414], [-1.28, 1.276, 5.413], [1.27, 3.828, 5.418], [-1.278, 2.554, 6.309], [-3.841, 2.563, 6.324], [-1.29, 5.114, 6.317], [1.264, 5.105, 6.323], [1.264, 2.549, 6.331], [-2.546, 2.554, 7.205], [-0.017, 5.098, 7.204], [-2.571, 5.122, 7.226], [-2.559, 7.654, 7.224], [-0.025, 2.539, 7.239], [-2.549, 3.813, 8.093], [-2.568, 6.412, 8.128], [-2.563, 1.279, 8.126], [-0.016, 3.811, 8.141], [-0.039, 1.277, 8.168], [-1.328, 1.014, 8.926], [-1.302, 3.991, 8.929], [-1.306, 6.468, 9.064], [1.287, 3.8, 9.073], [-3.788, 3.84, 9.105], [-3.65, 5.102, 9.902], [-3.747, 2.57, 9.911], [1.066, 5.178, 10.004], [-1.454, 4.938, 10.63], [-2.387, 2.121, 11.473], [0.067, 0.682, 11.478], [1.099, 3.559, 11.639], [-3.137, 4.025, 13.183], [-1.826, 6.477, 13.226], [-0.648, 2.767, 13.333], [0.605, 5.386, 13.394], [1.332, 3.361, 15.103], [-2.58, 2.162, 15.18], [0.033, 0.837, 15.106], [-1.264, 4.672, 15.167], [-1.951, 6.575, 17.024], [-0.586, 2.755, 17.002], [0.668, 5.267, 16.987], [-3.184, 4.077, 17.038], [1.285, 3.398, 18.951], [-2.54, 2.085, 18.802], [0.018, 0.845, 18.829], [-1.258, 4.665, 18.89]]}}], "notes_on_the_results": {"notes": ["the search could add or remove atoms at the chemical potentials given, as if from a reservoir, and the interface energy includes what that gained; had the two crystals been their only source, with pure elements left over, the same cells would give 3.92 J/m², or less if those elements reacted in turn"]}, "run_times": ["structure search with the learned potential PET-MAD (124 atoms): 1,007 s on 16 vCPUs (AMD EPYC).", "r²SCAN relaxation in our DFT code (124 atoms): 88 s on 16 vCPUs (AMD EPYC).", "r²SCAN single point in our DFT code (124 atoms): 637 s on 16 vCPUs (Intel Xeon)."]}